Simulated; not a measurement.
{"formula": "BaZnAs2O7", "space_group": "P2_1/c", "property": "orbital make-up of the electronic states", "method": {"name": "r²SCAN, with Löwdin's projections of the states", "program": "our DFT code", "known_error": "In our tests on 61 crystals, our DFT code and VASP agreed within 0.05 eV on a centre and 1 point on a share nine times in ten, but another choice of orbitals often changes a share by 10 to 60% of itself, and typically moves a centre by 0.1 eV, or by 0.3 for an early metal's d and 0.7 for a metal's p."}, "notes": ["Our DFT code projects the states on free atoms' orbitals, made orthogonal by Löwdin's method, and our own script averages over energy, so counts and shares are approximate.", "A shell's centre is the mean energy of the middle 80% of its filled states, over all its element's atoms, and its marks are the means around their 10% and 90% points. Its count includes its share of the bonds, so a formally empty shell has one too.", "What a shell has below the lowest energy that is counted, as in the 2s bands of N, O and F, is left out, so its count can be short.", "In our tests against measurement (in arXiv:1505.05245 and arXiv:2007.11150), r²SCAN put the d states of Zn and Cd 1.6 to 3.2 eV too high.", "Energies are from the valence-band top, and states are counted down to −12 eV, or −17 for Ba 5p, Zn 3d and As 4s. A shell may have gaps between its marks, so its centre is a mean and needn't be a level. Weight in a distant band can pull a mark far out, and the centre too.", "The shares of the highest filled and the lowest empty state are means over any states that are degenerate with them. Those within 0.3 eV can differ, since a flatter band nearby can outweigh that state.", "The empty d shell of Ba is projected on for the shares, and not for the counts.", "The d shell of Ba is wide enough to take in part of the neighbours' states, so its weight in the filled states can be too high.", "These states are calculated without spin–orbit coupling, which would split Ba 5p.", "The remaining notes are on the crystal's structure and ground state.", "The gap in r²SCAN is typically 20 to 30% too narrow, by our tests."], "caution": "Some of these results are doubtful; see the notes after them.", "structure": {"cell": {"a": 5.644, "b": 8.556, "c": 14.504, "beta": 112.8}, "sites": [["Ba", "4e", 0.0019, 0.1529, 0.2855], ["Zn", "4e", 0.282, 0.1488, 0.6129], ["As", "4e", 0.3418, 0.6857, 0.0133], ["As", "4e", 0.4066, 0.5333, 0.6574], ["O", "4e", 0.0913, 0.6637, 0.9038], ["O", "4e", 0.1595, 0.5607, 0.6902], ["O", "4e", 0.307, 0.5913, 0.1093], ["O", "4e", 0.3239, 0.1211, 0.7639], ["O", "4e", 0.3276, 0.6133, 0.5375], ["O", "4e", 0.3642, 0.1515, 0.4854], ["O", "4e", 0.4821, 0.1536, 0.1486]], "relaxed_in": "r²SCAN", "starting_structure": "a measured one from the Crystallography Open Database"}, "values": {"filled_shells": {"Ba 5p": {"electrons_per_atom": 5.9, "centre_eV": -9.77, "lower_mark_eV": -10.0, "upper_mark_eV": -8.2}, "Zn 3d": {"electrons_per_atom": 9.9, "centre_eV": -3.86, "lower_mark_eV": -5.1, "upper_mark_eV": -1.9}, "As 4s": {"electrons_per_atom": 0.5, "centre_eV": -8.41, "lower_mark_eV": -9.9, "upper_mark_eV": -6.0}, "As 4p": {"electrons_per_atom": 1.2, "centre_eV": -4.53, "lower_mark_eV": -6.7, "upper_mark_eV": -2.3}, "O 2p": {"electrons_per_atom": 5.1, "centre_eV": -2.25, "lower_mark_eV": -6.0, "upper_mark_eV": -0.4}}, "shares_within_0.3_eV_of_the_valence_band_top_percent": {"O 2p": 84, "Zn 3d": 12, "Ba 5d": 1, "the rest": 2}, "shares_within_0.3_eV_of_the_conduction_band_bottom_percent": {"O 2p": 19, "As 4s": 18, "As 4p": 2, "Ba 5d": 1, "the rest": 61}, "shares_of_the_highest_filled_state_percent": {"O 2p": 81, "Zn 3d": 16, "Ba 5d": 1, "the rest": 2}, "shares_of_the_lowest_empty_state_percent": {"As 4s": 17, "O 2p": 16, "As 4p": 1, "the rest": 65}}, "ground_state": {"method": "r²SCAN", "program": "our DFT code", "energy_above_hull_meV_per_atom": 0, "magnetic_order": "none"}, "notes_on_the_results": {"notes": ["The highest energy at which Ba 5p holds most of the states is −9.67 eV, and the next band begins 0.30 eV above that.", "The rest of the states lies in shells that aren't named, such as most elements' outer s, or in no orbital, as between the atoms. At the conduction-band bottom it is so large that the named shells are a poor description. Most metals' empty p shells aren't projected on, so their neighbours' counts and shares take in part of that weight."]}, "run_times": {"this_property": ["Our DFT code, r²SCAN single point with density of states, 2 runs (44 atoms, 45 k-points, 350-point k-mesh for the density of states): 2.2 to 2.6 min each on 16 vCPUs (AMD EPYC).", "Of these, the runs added for the analysis of the shells (methods run: r²SCAN) used 42 vCPU-minutes.", "Of these, the runs added for the analysis of the band edges (methods run: r²SCAN) used 36 vCPU-minutes.", "A calculation may also rest on runs that weren't added for it."]}}